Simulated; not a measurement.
{"formula": "Ca2Pt3O8", "space_group": "R-3m", "property": "point defect", "of": {"defect": "Cl on O's site", "site": ["O", "6c", 0, 0, 0.1045]}, "method": {"name": "DD-RSH-CAM supercell at one k-point, with the atoms held where r²SCAN left them after a search in PBEsol, and corrected for its size", "program": "VASP 6.6.1, with our DFT code for the band gap and the permittivities, and pydefect 0.10.1 for the correction", "known_error": "Seventeen donors' levels were 0.19 eV from measured ones on average, but the six deeper than 0.1 eV were 0.4 off and the worst 1.7."}, "notes": ["The study in r²SCAN has these doubts. A charge more negative than −1 would be unusual for this defect, and isn't counted. Its last electrons may be trapped on the host's atoms beside it. Whether a charge more negative than −1 is stable isn't known, since that turns on an energy that this method can't give. The hybrid ran only on its structures, so a level beside a charge of −2 isn't settled here either.", "Only the nearest neighbours are listed, so longer bonds may be left out.", "The remaining notes are on the crystal's structure and ground state.", "In our tests on compounds of Rh, Ir, Pd, Pt or Au with oxygen or a halogen, the gap in r²SCAN was typically 30 to 50% narrower than HSE06's, which may itself be too wide."], "caution": "Some of these results are doubtful; see the notes after them.", "values": {"host_band_gap_eV": 4.17, "stable_charges": null, "transition_levels": [{"charges": "+1/0", "above_valence_band_eV": 1.89, "below_conduction_band_eV": 2.28}]}, "structure": {"cell": {"a": 6.223, "c": 15.366}, "sites": [["Ca", "6c", 0, 0, 0.3548], ["Pt", "9d", 0.5, 0, 0.5], ["O", "6c", 0, 0, 0.1045], ["O", "18h", 0.149, 0.851, 0.2377]], "relaxed_in": "r²SCAN", "starting_structure": "a measured one from the Crystallography Open Database"}, "ground_state": {"method": "r²SCAN", "program": "our DFT code", "energy_above_hull_meV_per_atom": 0, "magnetic_order": "none"}, "notes_on_the_results": {"notes": ["Charges from +1 to −3 were calculated, in a supercell of 78 atoms whose images lie 10.8 Å apart. There, at one mean-value k-point, away from Γ, VASP relaxed 23 defect structures with PBEsol, and then, with r²SCAN, the best at each charge that the defect held. A relaxation stops, often at its first step in the second functional, once it is predicted to gain under 4 meV more in the first or 8 meV in the second, and that gain is counted. One that runs out of steps may have up to 50 meV left. The size correction (after Kumagai and Oba) uses a static permittivity of 7.4 to 9.5 by axis. Of two sites it is on the one that is lowest at a charge of +1, by 0.11 eV in PBEsol. Its other charges were started only there, and on another site its levels may differ.", "VASP then ran DD-RSH-CAM on five of the defect's structures and on the perfect cell, with the atoms held. Those are the states that were stable in r²SCAN or might become so, and the hybrid hasn't tested any other charge. The valence-band top is the perfect cell's highest level, moved by r²SCAN's step from its k-point to the true top, and the gap of 4.2 eV is DD-RSH-CAM's by our DFT code. These values leave out spin–orbit coupling, which widens the ground state's gap by 0.06 eV. DD-RSH-CAM's share of exact exchange falls from 100% at short range to 19% at long range, which is the inverse of the crystal's electronic permittivity, and is half way between at 0.3 Å. Where a band edge is made of d levels whose shell isn't full, DD-RSH-CAM's gap can be far too wide: by 1 to 3 eV in the monoxides from MnO to NiO (Liu et al., 2020, J. Phys.: Condens. Matter 32, 015502). In our tests it is 0.7 eV too wide in TiO₂, whose shell is empty, and in LiCoO₂, whose cobalt has no moment, it is 6.5 eV where HSE06 gives 4.2.", "At a charge of −1 it was run only without spin, between two states that have spin. So a lower state there may have been missed, and the level that skips it isn't settled.", "As the Fermi level rises through the gap, the defect's charge seems to go from +1 to 0, then −2, then −3. (+1/0) lies 1.89 eV above the valence-band top and 2.28 eV below the conduction-band bottom. (0/−2) isn't settled, and came out 2.97 eV above the valence-band top and 1.20 eV below the conduction-band bottom. It takes more than one electron at once (negative U), and there the charge −1 lies 0.43 eV higher. (−2/−3) isn't settled, and came out 3.52 eV above the valence-band top and 0.65 eV below the conduction-band bottom.", "Counting from the valence-band top, the study from r²SCAN's energies, in HSE06's gap of 2.9 eV, has (+1/0) at 1.08 eV; (0/−1) at 1.78 eV; (−1/−2) at 2.15 eV; (−2/−3) at 2.72 eV. That puts (+1/0) 1.83 eV, (0/−1) 1.14 eV, (−1/−2) 0.76 eV and (−2/−3) 0.19 eV below HSE06's conduction-band bottom. Not all of that study's levels are settled.", "At a charge of +1, it has 3 Pt at 2.37 Å and 1 O at 2.70 Å, where O had 3 Pt at 2.03 Å, and lies 0.5 Å off the site. At a charge of 0, with one unpaired electron and 90% of the atoms' spin on one Pt and one O, it has 3 Pt at 2.36 to 2.77 Å and 1 O at 2.59 Å, where O had 3 Pt at 2.03 Å, and lies 0.8 Å off the site. At a charge of −2, with one unpaired electron and 71% of the atoms' spin on two Pt, it has 3 Pt at 2.29 to 3.01 Å, 1 O at 2.40 Å and 1 Ca at 3.05 Å, where O had 3 Pt at 2.03 Å, and lies 1.3 Å off the site. At a charge of −3, it has 2 Pt at 2.27 to 3.01 Å, 1 O at 2.37 Å and 1 Ca at 3.02 Å, where O had 3 Pt at 2.03 Å (of which 1 Pt is now 3.04 Å away), and lies 1.3 Å off the site, and 2 O atoms have moved 0.7 to 0.8 Å away from the defect's site.", "At a charge of 0, DD-RSH-CAM leaves a force of 0.7 eV/Å, net of any in the perfect cell, on an atom, so that state might gain up to some tenths of an eV by relaxing.", "In r²SCAN another spin lay about as low at a charge of −1. The hybrid wasn't run with that spin, so such a charge may be more stable than it seems here.", "The remaining notes are on the crystal's structure and ground state.", "Learned potentials relaxed some other structures of this formula and put them higher, and DFT didn't calculate them, so one may still be lower."]}, "run_times": {"this_property": ["Our DFT code, r²SCAN DFPT permittivity and Born charges with their ground state (13 atoms, 108 k-points, further k-points of its own for the field's response): 18 s on 16 vCPUs (AMD EPYC).", "Our DFT code, RPA@r²SCAN dielectric matrix at one q-point with its ground state (13 atoms, 4 k-points, 717 empty bands, 150 eV screening cutoff): 12 s on 16 vCPUs (AMD EPYC).", "Our DFT code, DD-RSH-CAM single point (13 atoms, 108 k-points): 56 s on 16 vCPUs (AMD EPYC).", "Our DFT code, DD-RSH-CAM's screened stand-in single point with band energies (13 atoms, 108 k-points, bands at 2 k-points): 75 s on 16 vCPUs (AMD EPYC).", "Our DFT code, r²SCAN single point (13 atoms, 4×4×4 k-mesh): 6 s on 4 vCPUs (AMD EPYC).", "Our DFT code, HSE06 single point with band energies (13 atoms, 108 k-points, bands at 2 k-points): 61 s on 16 vCPUs (AMD EPYC).", "Our DFT code, r²SCAN single point with band energies (13 atoms, 5×5×5 k-mesh, bands at 4 k-points): 7 s on 4 vCPUs (AMD EPYC).", "Our DFT code, r²SCAN DFPT Γ-point phonons, permittivity and Born charges with their ground state (13 atoms, 108 k-points, further k-points of its own for the field's response): 32 s on 16 vCPUs (AMD EPYC).", "pydefect, finite-size charge corrections, 29 runs: 2 to 3 s each on 4 vCPUs, summing to 66 s.", "Its runs, timed or not, include those on the perfect crystal, and the semilocal search for the defect's structures."]}}